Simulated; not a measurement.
{"formula": "MnCuAl2", "space_group": "P4/mmm", "property": "Bader charges", "method": {"name": "r²SCAN, with Bader's analysis of the density", "program": "our DFT code", "known_error": "In our tests on over 100 crystals, our DFT code's and VASP's mean charges of an element differed by 0.01 e in the median, and by about 0.3 e at most, in perchlorates, where our DFT code's match a calculation with all the electrons."}, "notes": ["A Bader charge is not an oxidation state: in a salt it's usually smaller, and in an alloy it also counts how the atoms share the space.", "Our own script averages the atoms' charges, and gives any maximum of the density on a bond between two like atoms of a non-metal or metalloid to those atoms.", "Electrons between the atoms, as in an electride, count as an atom's unless the density has a maximum there.", "The remaining notes are on the crystal's structure and ground state.", "r²SCAN can give a metal moments that are too large, or that the real one lacks, and can choose the wrong order."], "structure": {"cell": {"a": 3.915, "c": 3.468}, "sites": [["Mn", "1a", 0, 0, 0], ["Cu", "1c", 0.5, 0.5, 0], ["Al", "2e", 0, 0.5, 0.5]], "relaxed_in": "r²SCAN", "starting_structure": "a calculated one from the Alexandria database"}, "values": {"mean_charges_e": {"Mn": -0.58, "Cu": -1.25, "Al": 0.91}, "mean_basin_volumes_Å3": {"Mn": 15.7, "Cu": 17.0, "Al": 10.2}}, "ground_state": {"method": "r²SCAN", "program": "our DFT code", "energy_above_hull_meV_per_atom": 0, "magnetic_order": "ferromagnetic"}, "run_times": {"this_property": ["Our DFT code, r²SCAN single point with Bader charges (4 atoms, 3,744 k-points, spin-polarised): 66 s on 4 vCPUs (AMD EPYC)."]}}